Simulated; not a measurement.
{"series": "ZrCpCl3* + H* → ZrCpCl2* + HCl* (Cp is cyclopentadienyl, C5H5), on the clean faces of conductors", "what_changes": "the face", "about": "These values are gathered from the members' own records, and the series may have further members that aren't given here. A pair of members is compared in the methods that have both. The methods disagree on it if two put it in opposite orders, each by more than any stated margin, and it's otherwise too close to tell if one is within that margin. Signs are counted likewise. A percentage is null where the mean size is within the margin. Agreement between methods doesn't show that they're right.", "quantities": [{"quantity": "the reaction's energy, in eV", "methods_and_checks": ["Plane-wave PAW DFT. rev-vdW-DF2 made the structures and vibrations, from starts that learned potentials proposed, and r²SCAN+rVV10, optB88-vdW and RPBE are single points on those structures. optB88-vdW is close kin to rev-vdW-DF2, so their agreement shows little, and RPBE has no dispersion, so it binds large fragments too weakly. A star marks what is adsorbed. Each fragment is alone in its cell on a clean face, where a film that grows is crowded and rough. Energies are electronic, with no zero-point energy unless they say so. Against 9 binding energies of H, O and small molecules on Ru, Rh and Ir, derived from measurements, the mean absolute error was 0.33 eV (29% of the mean size) in rev-vdW-DF2, 0.49 (43%) in r²SCAN+rVV10, 0.33 (29%) in optB88-vdW and 0.29 (25%) in RPBE. In rev-vdW-DF2, all of them were too strong. RPBE's error is mostly that of NH₃ and two alkanes, which it binds too weakly or not at all. In rev-vdW-DF2, 7 differences between them of over 0.2 eV (0.61 on average) were 25% off, and 100% had the right sign. So rev-vdW-DF2 missed our pass mark (0.2 eV and 25%, with differences under 50% off and 85% right in sign). Trends between faces are barely tested. No measured case had a halogen, a precursor or a large ligand, or was on Mo or a compound. In all 26 whole reactions that were checked against tabulated enthalpies (of metal halides, carbonyls and RuO₄), all four methods put the way from the gaseous precursor to the film too far uphill, by a mean 1.6 to 1.9 eV a molecule (47% to 57% of the mean size). Their spread doesn't show this error, and how it's shared among the steps is unknown."], "members": [{"member": "D0₂₃-ZrAl₃(110)", "rev-vdW-DF2": 1.34, "r²SCAN+rVV10": 1.46, "optB88-vdW": 1.41, "RPBE": 1.01}, {"member": "ZrSi₂(021)", "rev-vdW-DF2": 0.96, "r²SCAN+rVV10": 1.06, "optB88-vdW": 1.06, "RPBE": 1.03}], "agreement": {"margin": 0.05, "all methods but RPBE": {"on_each_member's_sign": {"agree": 2, "disagree": 0}, "on_each_pair's_order": {"agree": 1, "disagree": 0}}, "all methods": {"on_each_member's_sign": {"agree": 2, "disagree": 0}, "on_each_pair's_order": {"agree": 0, "disagree": 0, "too_close_to_tell": 1}}, "r²SCAN+rVV10 against rev-vdW-DF2": {"on_each_member's_sign": {"agree": 2, "disagree": 0}, "on_each_pair's_order": {"agree": 1, "disagree": 0}, "mean_difference": 0.11, "mean_absolute_difference_as_percent_of_the_mean_size": 9.6, "mean_absolute_difference_in_changes_between_members_as_percent_of_their_mean_size": 5.3}, "optB88-vdW against rev-vdW-DF2": {"on_each_member's_sign": {"agree": 2, "disagree": 0}, "on_each_pair's_order": {"agree": 1, "disagree": 0}, "mean_difference": 0.085, "mean_absolute_difference_as_percent_of_the_mean_size": 7.4, "mean_absolute_difference_in_changes_between_members_as_percent_of_their_mean_size": 7.9}, "RPBE against rev-vdW-DF2": {"on_each_member's_sign": {"agree": 2, "disagree": 0}, "on_each_pair's_order": {"agree": 0, "disagree": 0, "too_close_to_tell": 1}, "mean_difference": -0.13, "mean_absolute_difference_as_percent_of_the_mean_size": 17.4, "mean_absolute_difference_in_changes_between_members_as_percent_of_their_mean_size": 105.3}}}, {"quantity": "the barrier, as the rise from the reactants to the highest of them, the top and the products, in eV", "methods_and_checks": ["Plane-wave PAW DFT. rev-vdW-DF2 made the structures and vibrations, from starts that learned potentials proposed, and r²SCAN+rVV10, optB88-vdW and RPBE are single points on those structures. optB88-vdW is close kin to rev-vdW-DF2, so their agreement shows little, and RPBE has no dispersion, so it binds large fragments too weakly. A star marks what is adsorbed. Each fragment is alone in its cell on a clean face, where a film that grows is crowded and rough. Energies are electronic, with no zero-point energy unless they say so. Against 15 barriers of small molecules on Ru, Rh, Ir and NiAl, derived from measurements (three are those of functionals that match molecular beams, one of them RPBE), the mean absolute error was 0.41 eV (46% of the mean size) in rev-vdW-DF2, 0.50 (55%) in r²SCAN+rVV10, 0.35 (39%) in optB88-vdW and 0.16 (18%) in RPBE. On average rev-vdW-DF2 put the 7 from the gas 0.56 eV (77%) too low, the 5 splittings on the surface 0.29 eV (31%) too low and the 3 recombinations 0.28 eV (22%) too high. In rev-vdW-DF2, 29 differences between them of over 0.2 eV (0.87 on average) were 58% off, and 86% had the right sign. So rev-vdW-DF2 missed our pass mark (0.2 eV and 25%, with differences under 50% off and 85% right in sign). RPBE met it. Trends between faces are barely tested. No measured case had a halogen, a precursor or a large ligand, or was on Mo or a silicide. In all 26 whole reactions that were checked against tabulated enthalpies (of metal halides, carbonyls and RuO₄), all four methods put the way from the gaseous precursor to the film too far uphill, by a mean 1.6 to 1.9 eV a molecule (47% to 57% of the mean size). Their spread doesn't show this error, and how it's shared among the steps is unknown."], "members": [{"member": "D0₂₃-ZrAl₃(110)", "note": "On the lowest proposed path DFT couldn't converge this step's saddle, so the barrier is only an estimate, which may be too high or too low. ", "rev-vdW-DF2": 1.43, "r²SCAN+rVV10": 1.54, "optB88-vdW": 1.49, "RPBE": 1.27}, {"member": "ZrSi₂(021)", "rev-vdW-DF2": 1.9, "r²SCAN+rVV10": 2.03, "optB88-vdW": 1.92, "RPBE": 1.59}], "agreement": {"margin": 0.05, "all methods but RPBE": {"on_each_member's_sign": {"agree": 2, "disagree": 0}, "on_each_pair's_order": {"agree": 1, "disagree": 0}}, "all methods": {"on_each_member's_sign": {"agree": 2, "disagree": 0}, "on_each_pair's_order": {"agree": 1, "disagree": 0}}, "r²SCAN+rVV10 against rev-vdW-DF2": {"on_each_member's_sign": {"agree": 2, "disagree": 0}, "on_each_pair's_order": {"agree": 1, "disagree": 0}, "mean_difference": 0.12, "mean_absolute_difference_as_percent_of_the_mean_size": 7.2, "mean_absolute_difference_in_changes_between_members_as_percent_of_their_mean_size": 4.3}, "optB88-vdW against rev-vdW-DF2": {"on_each_member's_sign": {"agree": 2, "disagree": 0}, "on_each_pair's_order": {"agree": 1, "disagree": 0}, "mean_difference": 0.04, "mean_absolute_difference_as_percent_of_the_mean_size": 2.4, "mean_absolute_difference_in_changes_between_members_as_percent_of_their_mean_size": 8.5}, "RPBE against rev-vdW-DF2": {"on_each_member's_sign": {"agree": 2, "disagree": 0}, "on_each_pair's_order": {"agree": 1, "disagree": 0}, "mean_difference": -0.235, "mean_absolute_difference_as_percent_of_the_mean_size": 14.1, "mean_absolute_difference_in_changes_between_members_as_percent_of_their_mean_size": 31.9}}}]}